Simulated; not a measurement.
{"formula": "CaMn(SeO4)2", "space_group": "I-4m2", "property": "magnetic ordering temperature, exchange couplings and magnons", "method": {"name": "r²SCAN+U (U = 1.7 eV on Mn) fit to collinear orders' energies, with a classical Monte Carlo", "program": "The DFT code and UppASD 6.0.2", "known_error": "On oxides and fluorides with a U it was mostly too low, and came within a quarter of the measured ordering temperature for 7 of 9 in our first test but only 1 of 11 in a second, where it gave 0.1 to 2 times the measured one, and it was far too high for a ferromagnetic iodide."}, "notes": ["These values belong to the calculated collinear order, which may well not be the real one, and another order would have others.", "The couplings are from the energies of collinear orders, with the relaxed crystal held. 6 runs were made, in cells of up to 24 atoms. The k-meshes have 30 to 36 points.", "They are fitted to E = −Σ J e·e over pairs of unit vectors, so a positive J favours parallel spins. There are 3 couplings, out to 7.1 Å, which take in those of longer bonds. They have as many terms as there are energies, so nothing tests the fit.", "The model leaves out anisotropy, which can hold a collinear order against a small gain.", "The Curie–Weiss temperature is much rougher than an ordering temperature, and can have the wrong sign where couplings compete.", "A coupling's neighbours are the number of such pairs that an atom of its first site has, on average.", "With the same couplings, quantum spins S would have mean-field and Curie–Weiss temperatures (S + 1)/S times as large as these classical ones.", "With a U the couplings and magnons may still be too strong. Classical spins order too low, which can hide that in the temperature.", "The remaining notes are on the crystal's structure and ground state.", "In our tests on oxides of divalent Mn or Ni, the gap in r²SCAN with a U was mostly too narrow, by up to 1.8 eV.", "r²SCAN+U can choose the wrong magnetic order, or give one to a crystal that really has none."], "caution": "Some of these results are doubtful; see the notes after them.", "values": {"neel_temperature_K": null, "mean_field_temperature_K": null, "curie_weiss_temperature_K": -16, "model_keeps_the_order": false, "magnon_bandwidth_meV": null, "mean_spins_with_what_they_induce_μB": {"Mn": 5.0}, "chief_couplings": [{"pair": "Mn–Mn", "distance_Å": 5.9, "neighbours": 8, "spins": "half opposed", "J_meV": -0.12}, {"pair": "Mn–Mn", "distance_Å": 6.2, "neighbours": 2, "spins": "parallel", "J_meV": -0.02}, {"pair": "Mn–Mn", "distance_Å": 7.1, "neighbours": 4, "spins": "opposed", "J_meV": -0.74}]}, "structure": {"cell": {"a": 7.098, "c": 6.198}, "sites": [["Ca", "2a", 0, 0, 0], ["Mn", "2c", 0, 0.5, 0.25], ["Se", "2b", 0, 0, 0.5], ["Se", "2d", 0, 0.5, 0.75], ["O", "8i", 0.1825, 0, 0.6647], ["O", "8i", 0.3224, 0, 0.0802]], "relaxed_in": "r²SCAN+U (U = 1.7 eV on Mn)", "starting_structure": "a calculated one from the Alexandria database"}, "ground_state": {"method": "r²SCAN+U", "program": "dft", "energy_above_hull_meV_per_atom": 65, "magnetic_order": "antiferromagnetic"}, "notes_on_the_results": {"notes": ["All of one atom's couplings add up to: Mn +2.93 meV. In such a sum each counts as positive where it favours this order. In the model, parallel spins lie 3.5 meV per spin above this order, with the structure held.", "Cooled in UppASD, the model ends in a spiral or canted state, 0.05 meV per spin below this order. That gain is 3.1% of the cooled state's energy. In that state the Mn–Mn pairs at 5.90 Å that are opposed in this order have a mean cosine of 0.00, and the Mn–Mn pairs at 5.90 Å that are parallel in this order have a mean cosine of 0.00.", "In a classical Monte Carlo (UppASD) the cooled state orders at 6.4 K, against 12 K in mean field. Since that state isn't the collinear order that was calculated, neither of its temperatures is given as a value."]}, "run_times": {"this_property": ["r²SCAN+U single point, 6 runs (24 atoms, spin-polarised): from 20 s (36 k-points) to 32 s (30 k-points) on 4 vCPUs (AMD EPYC), summing to 2.6 min.", "UppASD, classical Heisenberg Monte Carlo temperature scan with the model's ground state (2 spins and 14 couplings per cell, supercells of some thousands of spins): 30 s on 16 vCPUs (AMD EPYC).", "Together these used 18 vCPU-minutes."]}}